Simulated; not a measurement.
{"formula": "FrSm(SeO4)2", "space_group": "P-3", "property": "band gap", "method": {"name": "HSE06, without phonons or spin–orbit coupling, but for the values that name the coupling", "program": "our DFT code"}, "notes": ["Real 4f levels can lie within the gap, and absorb light below it.", "The remaining notes are on the crystal's structure and ground state.", "Nearly all the compounds of Fr from which the hull is built are copies of like elements' compounds, so a missing competing phase is likelier than usual.", "Sm is calculated as trivalent, with its 4f electrons held in the core, so their moment and levels are left out. Its PAW file is pslibrary's, regenerated with an added f projector that was set by agreement with VASP.", "Sm's empty 4f level may really lie below the conduction band, and narrow the gap.", "The ground state's values with spin–orbit coupling are our DFT code's without it, plus the changes that VASP finds in r²SCAN, since our DFT code can't add it with our PAW files that hold 4f electrons in the core."], "values": {"band_gap_eV": 6.14, "gap_type": "direct", "valence_top_at": "Γ", "conduction_bottom_at": "Γ", "least_direct_gap_eV": 6.14, "band_gap_with_spin_orbit_eV": 6.08, "least_direct_gap_with_spin_orbit_eV": 6.08}, "structure": {"cell": {"a": 5.556, "c": 9.152}, "sites": [["Fr", "1a", 0, 0, 0], ["Sm", "1b", 0, 0, 0.5], ["Se", "2d", "1/3", "2/3", 0.282], ["O", "2d", "1/3", "2/3", 0.1054], ["O", "6g", 0.0893, 0.3639, 0.3456]], "relaxed_in": "r²SCAN", "starting_structure": "a guess, made by putting other elements into another crystal's structure, with its cell estimated from like compounds, by learned potentials and a fit to DFT's volumes"}, "ground_state": {"method": "r²SCAN", "program": "our DFT code", "energy_above_hull_meV_per_atom": 0, "band_gap_eV": 4.91, "band_gap_with_spin_orbit_eV": 4.85, "magnetic_order_without_4f_moments": "none"}, "notes_on_the_results": {"notes": ["The gap with spin–orbit coupling is HSE06's, less the 0.06 eV that the coupling takes from the gap in VASP's r²SCAN on this structure. That is only an estimate. The least direct gap with it is estimated in the same way. The coupling can't be added in our DFT code, since our PAW files with 4f electrons in the core are only scalar-relativistic."], "on_the_method": {"known_error": "In our tests on 19 crystals other than halides to which it gave over 6 eV, HSE06 missed the measured gap, mostly an edge of absorption, by 0.65 eV on average, and was usually too narrow."}}, "run_times": {"this_property": ["Our DFT code, HSE06 single point (12 atoms, 32 k-points): 30 s on 16 vCPUs (Intel Xeon)."]}}